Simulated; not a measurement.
{"formula": "Cu2ZnO4", "space_group": "I4_1/amd", "property": "shifts of the vibrations at Γ with pressure", "method": {"name": "harmonic modes at Γ, from force constants by perturbation theory in r²SCAN, in cells with 2% less and more volume, with the shape and atoms relaxed", "program": "The DFT code, with our own scripts for the modes and their slopes", "known_error": "In our tests on 14 insulators without moments, half of 62 measured slopes, all under 10 cm⁻¹ per GPa, were met within 0.4, and nine in ten within 1.1."}, "notes": ["A Grüneisen parameter is −d ln ν/d ln V, and a slope is that times the frequency over the bulk modulus, both at zero pressure and 0 K.", "In our tests, two codes' Grüneisen parameters differed by up to 0.15 for lines above 170 cm⁻¹, and mostly by up to 0.4 for those from 90 to 150, and none under 90 was compared. For a line near 90 cm⁻¹ that pressure softens fast, they were −5.9 and −4.4.", "Polar modes are taken at their transverse frequencies.", "The remaining notes are on the crystal's structure and ground state.", "The gap of an oxide of Zn, Cd, In or tetravalent Sn in r²SCAN is often half the real one."], "values": {"highest_mode_slope_cm-1_per_GPa": 2.8, "highest_mode_gruneisen_parameter": 0.33, "least_gruneisen_parameter_of_modes_from_50_cm-1": -0.4, "modes": [{"frequency_cm-1": 89, "symmetry": "Eu", "allowed_in": "infrared", "gruneisen_parameter": 0.4, "slope_cm-1_per_GPa": 0.5, "kinetic_energy_and_motion": "Cu 55%, O 24%, Zn 21%"}, {"frequency_cm-1": 133, "symmetry": "B1g", "allowed_in": "Raman", "gruneisen_parameter": 1.1, "slope_cm-1_per_GPa": 1.9, "kinetic_energy_and_motion": "Zn 63%, O 37%"}, {"frequency_cm-1": 141, "symmetry": "Eg", "allowed_in": "Raman", "gruneisen_parameter": 0.4, "slope_cm-1_per_GPa": 0.7, "kinetic_energy_and_motion": "Zn 82%, O 18%"}, {"frequency_cm-1": 159, "symmetry": "B2u", "allowed_in": "neither Raman nor infrared", "gruneisen_parameter": 2.4, "slope_cm-1_per_GPa": 4.7, "kinetic_energy_and_motion": "Cu 90%"}, {"frequency_cm-1": 161, "symmetry": "Eu", "allowed_in": "infrared", "gruneisen_parameter": -0.4, "slope_cm-1_per_GPa": -0.8, "kinetic_energy_and_motion": "Cu 86%"}, {"frequency_cm-1": 187, "symmetry": "A2u", "allowed_in": "infrared", "gruneisen_parameter": 0.3, "slope_cm-1_per_GPa": 0.7, "kinetic_energy_and_motion": "Zn 57%, Cu 41%"}, {"frequency_cm-1": 204, "symmetry": "Eu", "allowed_in": "infrared", "gruneisen_parameter": 0.92, "slope_cm-1_per_GPa": 2.3, "kinetic_energy_and_motion": "Cu 39%, Zn 34%, O 26%"}, {"frequency_cm-1": 255, "symmetry": "B1u", "allowed_in": "neither Raman nor infrared", "gruneisen_parameter": -0.08, "slope_cm-1_per_GPa": -0.3, "kinetic_energy_and_motion": "Cu 78%, O 22%"}, {"frequency_cm-1": 263, "symmetry": "Eg", "allowed_in": "Raman", "gruneisen_parameter": 1.78, "slope_cm-1_per_GPa": 5.7, "kinetic_energy_and_motion": "O 85%, Zn 15%"}, {"frequency_cm-1": 264, "symmetry": "A1g", "allowed_in": "Raman", "gruneisen_parameter": 1.48, "slope_cm-1_per_GPa": 4.8, "kinetic_energy_and_motion": "O 100%"}, {"frequency_cm-1": 275, "symmetry": "A1u", "allowed_in": "neither Raman nor infrared", "gruneisen_parameter": 0.21, "slope_cm-1_per_GPa": 0.7, "kinetic_energy_and_motion": "Cu 81%, O 19%"}, {"frequency_cm-1": 330, "symmetry": "A2u", "allowed_in": "infrared", "gruneisen_parameter": 0.0, "slope_cm-1_per_GPa": 0.0, "kinetic_energy_and_motion": "O 68%, Cu 26%"}, {"frequency_cm-1": 331, "symmetry": "B1g", "allowed_in": "Raman", "gruneisen_parameter": 1.25, "slope_cm-1_per_GPa": 5.1, "kinetic_energy_and_motion": "O 65%, Zn 35%"}, {"frequency_cm-1": 360, "symmetry": "Eu", "allowed_in": "infrared", "gruneisen_parameter": 1.32, "slope_cm-1_per_GPa": 5.8, "kinetic_energy_and_motion": "O 78%"}, {"frequency_cm-1": 372, "symmetry": "B2u", "allowed_in": "neither Raman nor infrared", "gruneisen_parameter": 0.14, "slope_cm-1_per_GPa": 0.6, "kinetic_energy_and_motion": "Cu 54%, O 46%"}, {"frequency_cm-1": 403, "symmetry": "A2u", "allowed_in": "infrared", "gruneisen_parameter": 0.49, "slope_cm-1_per_GPa": 2.4, "kinetic_energy_and_motion": "Cu 67%, O 23%"}, {"frequency_cm-1": 431, "symmetry": "B2u", "allowed_in": "neither Raman nor infrared", "gruneisen_parameter": 0.97, "slope_cm-1_per_GPa": 5.1, "kinetic_energy_and_motion": "O 60%, Cu 40%"}, {"frequency_cm-1": 484, "symmetry": "A2g", "allowed_in": "neither Raman nor infrared", "gruneisen_parameter": -0.07, "slope_cm-1_per_GPa": -0.4, "kinetic_energy_and_motion": "O 100%; stretches Cu–O"}, {"frequency_cm-1": 484, "symmetry": "B2g", "allowed_in": "Raman", "gruneisen_parameter": -0.03, "slope_cm-1_per_GPa": -0.2, "kinetic_energy_and_motion": "O 100%; stretches Cu–O"}, {"frequency_cm-1": 520, "symmetry": "Eg", "allowed_in": "Raman", "gruneisen_parameter": 0.4, "slope_cm-1_per_GPa": 2.6, "kinetic_energy_and_motion": "O 97%; stretches Cu–O"}, {"frequency_cm-1": 596, "symmetry": "B1u", "allowed_in": "neither Raman nor infrared", "gruneisen_parameter": 0.13, "slope_cm-1_per_GPa": 0.9, "kinetic_energy_and_motion": "O 78%, Cu 22%; stretches Cu–O"}, {"frequency_cm-1": 597, "symmetry": "Eg", "allowed_in": "Raman", "gruneisen_parameter": 0.25, "slope_cm-1_per_GPa": 1.8, "kinetic_energy_and_motion": "O 100%; stretches Cu–O"}, {"frequency_cm-1": 615, "symmetry": "A1u", "allowed_in": "neither Raman nor infrared", "gruneisen_parameter": 0.26, "slope_cm-1_per_GPa": 2.0, "kinetic_energy_and_motion": "O 81%, Cu 19%; stretches Cu–O"}, {"frequency_cm-1": 621, "symmetry": "Eu", "allowed_in": "infrared", "gruneisen_parameter": 0.29, "slope_cm-1_per_GPa": 2.2, "kinetic_energy_and_motion": "O 68%, Cu 32%; stretches Cu–O"}, {"frequency_cm-1": 654, "symmetry": "B1g", "allowed_in": "Raman", "gruneisen_parameter": 0.3, "slope_cm-1_per_GPa": 2.4, "kinetic_energy_and_motion": "O 98%; stretches Cu–O"}, {"frequency_cm-1": 670, "symmetry": "A1g", "allowed_in": "Raman", "gruneisen_parameter": 0.34, "slope_cm-1_per_GPa": 2.8, "kinetic_energy_and_motion": "O 100%; stretches Cu–O"}, {"frequency_cm-1": 671, "symmetry": "A2u", "allowed_in": "infrared", "gruneisen_parameter": 0.34, "slope_cm-1_per_GPa": 2.8, "kinetic_energy_and_motion": "O 81%, Cu 18%; stretches Cu–O"}, {"frequency_cm-1": 686, "symmetry": "Eu", "allowed_in": "infrared", "gruneisen_parameter": 0.25, "slope_cm-1_per_GPa": 2.1, "kinetic_energy_and_motion": "O 73%, Cu 27%; stretches Cu–O"}, {"frequency_cm-1": 696, "symmetry": "B2u", "allowed_in": "neither Raman nor infrared", "gruneisen_parameter": 0.33, "slope_cm-1_per_GPa": 2.8, "kinetic_energy_and_motion": "O 85%, Cu 15%; stretches Cu–O"}], "bulk_modulus_GPa": 81, "percent_change_of_axes_for_1_percent_of_volume": {"a": 0.1, "c": 0.8}}, "structure": {"origin_choice": 2, "cell": {"a": 5.405, "c": 10.469}, "sites": [["Cu", "8c", 0, 0, 0], ["Zn", "4b", 0, 0.25, 0.375], ["O", "16h", 0, 0.0223, 0.7486]], "relaxed_in": "r²SCAN", "starting_structure": "a calculated one from the Materials Project"}, "ground_state": {"method": "r²SCAN", "program": "dft", "energy_above_hull_meV_per_atom": 36, "magnetic_order": "none"}, "notes_on_the_results": {"notes": ["A separate calculation of its harmonic spectrum, by frozen waves, found no imaginary mode at its own wavevectors.", "The remaining notes are on the crystal's structure and ground state.", "The crystal lies 36 meV per atom above another structure of this formula, one from the Materials Project in space group Fd-3m."]}, "run_times": {"this_property": ["r²SCAN relaxation in a fixed cell, 5 runs (14 atoms, 245 k-points): from 6 s (1 step) to 12 s (3 steps) on 16 vCPUs (AMD EPYC), summing to 44 s.", "r²SCAN DFPT Γ-point phonons with their ground state, 3 runs (14 atoms, 147 k-points): 30 to 54 s each on 16 vCPUs (Intel Xeon), summing to 2.0 min.", "Together these used 44 vCPU-minutes."]}}